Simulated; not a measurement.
{"material": "amorphous SiO₂/largely crystalline HfO₂ with an oxide layer of 50% Ba and 50% Ca", "family": "dipole layers between amorphous silica and largely crystalline hafnia", "design": {"dopant": "Ca", "codopant": "Ba", "share": 50}, "added_cations_1e14_per_cm2": {"Ba": 3.63, "Ca": 3.63}, "method": "Learned potentials made this structure. NEP89 quenched the two films, and PET-MAD relaxed them, and then, with every mass set to 25 u, melted the middle of the stack at 5000 K, held it at 3200 K for 4.5 ps, cooled it to 1400 K in 9 ps and then to 100 K, and relaxed it. r²SCAN at 500 eV (PAW, Γ point, dipole correction) then relaxed it for up to 12 steps, towards 0.12 eV/Å. Atoms tagged 0 stayed where the potentials put them, and those tagged 2 moved as one body. The undoped stacks' and crystalline oxides' values were calculated beforehand in the DFT code, with the same PAW files. A threshold shift is the vacuum step of a blank, which is the same stack with a layer of HfO₂, less this stack's.", "check_against_measurements": "This method missed its check: for six elements, differences between mean shifts were 0.32 V off, where 0.25 was allowed and predicting no change gives 0.44. That supports a large change's direction, and not its size. The other quantities are unchecked. No measured shift was compared for Ba. No measured shift was compared for Ca.", "limits": "There is no silicon channel, gate metal or fixed charge, and the layer was put at the interface by hand. The potentials have no explicit long-range electrostatics. PET-MAD's energies favour large dipoles more than r²SCAN's do, so it probably exaggerates differences between layers. The slab's free faces can set its gap. The melt's height is fixed by an assumed volume for each oxide, which the added thickness mostly repeats.", "note": "This is one small glass. Its step scatters from glass to glass by 0.6 to 1.2 V, depending on the layer, so only the mean of many is a prediction. A state's shares are as the DFT code divides it among the atoms, and another division would give other shares.", "zero_of_the_shifts": "The blank only adds HfO₂ to HfO₂, which should shift nothing, yet its vacuum step lies 0.26 ± 0.05 V from that of the stack with no layer, for an unknown cause. So the zero of these shifts is unsure by about that much, and those from the blank were mostly more negative than the measured ones.", "threshold_shift_of_all_cells_V": {"mean": -1.093, "standard_error": 0.077, "cells": 128, "mean_from_the_stack_with_no_layer": -0.828}, "r2SCAN": {"vacuum_step_hafnia_less_silica_eV": -0.77, "slab_gap_eV": 4.195, "highest_filled_state_shares": {"Si": 0.01, "O": 0.94, "Hf": 0.02, "Ba": 0.02, "Ca": 0.01}, "lowest_empty_state_shares": {"Si": 0.02, "O": 0.47, "Hf": 0.43, "Ba": 0.04, "Ca": 0.05}, "threshold_shift_V": -0.634, "largest_force_left_eV_per_angstrom": 0.786, "dopants": {"Ba": {"effective_coordination_number": 5.84, "oxygen_bond_angstrom": 2.729, "share_of_its_oxygens_on_Si": 0.5, "share_of_its_oxygens_on_Hf": 0.55}, "Ca": {"effective_coordination_number": 4.7, "oxygen_bond_angstrom": 2.366, "share_of_its_oxygens_on_Si": 0.45, "share_of_its_oxygens_on_Hf": 0.55}}, "Si_O_Si_bridges": 44, "oxygens_on_one_Si": 8, "O_O_bonds": 0}, "structure_from_the_learned_potentials": {"cell_angstrom": [10.5, 10.5, 29.0], "elements": "Si O Si O O Si Si O Si O O O O Si O Si O O O O Si O Si O O Si Si Si O O O O Si O O Si O O O Si O O O Si O Si O O O O O O O Si Si O O O O O O O Si Si Si O Si O O Si O O O Hf O O O Hf Hf O Hf O O O O O O O O O O Hf O O O Hf O O O Hf O O O O O Hf O O O Hf O Hf O Hf Hf O Hf O O O O O Hf Hf O Hf Hf O O O Hf O Hf Hf O O Hf O O O Hf O Hf Hf Ba O Ba O Ca Ba Ca O Ca Ba O Ca O O O O", "tags": "0000110001101111111110100001111010101101010011010100110011100000000011001221112122121221222111111121221122212212212212111222111122122112212221111111111111111111", "positions_angstrom": [[4.75, 7.036, 8.596], [2.42, 5.132, 5.85], [0.911, 1.338, 6.115], [9.968, 1.146, 5.346], [8.532, 1.772, 11.874], [7.603, 5.849, 9.246], [4.015, 5.354, 6.228], [6.361, 6.863, 8.806], [9.177, 10.267, 5.779], [10.476, 8.549, 9.901], [5.031, 4.622, 12.188], [8.077, 5.046, 7.949], [7.063, 10.05, 11.924], [3.255, 10.187, 9.84], [6.977, 4.993, 10.518], [2.212, 8.116, 13.49], [10.301, 4.264, 9.836], [1.383, 8.039, 12.063], [4.409, 0.557, 9.048], [2.286, 9.054, 9.135], [1.252, 4.568, 9.338], [4.184, 5.686, 7.837], [4.341, 7.831, 11.421], [8.884, 2.545, 8.061], [4.571, 6.675, 5.44], [6.017, 2.934, 6.203], [1.333, 4.062, 6.444], [7.028, 1.102, 11.533], [2.469, 9.555, 14.063], [7.305, 5.748, 13.118], [4.114, 9.398, 11.046], [9.097, 10.41, 7.419], [2.21, 2.392, 11.201], [2.568, 8.235, 5.459], [2.387, 0.939, 10.484], [8.727, 3.839, 7.087], [3.68, 7.491, 12.88], [6.867, 1.145, 9.854], [7.56, 3.459, 5.998], [0.019, 8.702, 11.561], [10.188, 4.301, 6.45], [5.891, 2.057, 12.203], [1.618, 2.688, 5.609], [0.97, 7.788, 8.812], [1.379, 6.267, 9.139], [9.979, 1.184, 11.404], [4.386, 8.223, 7.536], [0.658, 2.248, 11.833], [6.209, 0.022, 7.455], [9.757, 0.773, 9.844], [0.701, 8.116, 7.277], [10.209, 9.089, 5.258], [2.29, 3.812, 10.42], [4.797, 3.121, 12.834], [6.171, 10.5, 5.825], [0.667, 1.459, 7.715], [9.234, 7.964, 12.127], [4.825, 3.266, 14.421], [4.0, 7.054, 10.031], [5.818, 1.536, 5.363], [7.659, 10.104, 5.249], [1.819, 3.884, 7.965], [4.148, 8.184, 5.913], [5.887, 1.155, 8.564], [1.2, 8.951, 5.973], [4.926, 4.071, 5.81], [9.696, 1.158, 8.305], [5.078, 9.391, 5.323], [8.718, 6.793, 9.791], [6.307, 5.598, 11.893], [1.77, 10.483, 5.985], [5.759, 2.565, 7.773], [3.985, 2.841, 18.524], [4.297, 2.507, 23.327], [0.297, 9.511, 21.739], [6.418, 4.278, 20.038], [3.35, 0.95, 16.488], [5.847, 9.487, 19.642], [6.963, 7.757, 22.224], [6.829, 6.175, 17.858], [4.3, 6.006, 23.326], [3.154, 0.758, 23.749], [9.453, 0.411, 19.269], [5.596, 7.755, 23.696], [1.341, 6.108, 17.969], [0.299, 6.009, 21.738], [5.547, 9.51, 21.74], [9.59, 4.288, 19.363], [0.344, 4.257, 23.693], [8.073, 2.507, 21.935], [8.075, 6.007, 21.933], [2.55, 4.251, 18.273], [6.93, 9.41, 17.998], [9.594, 7.744, 19.075], [4.442, 8.011, 19.404], [5.72, 6.166, 19.517], [9.14, 9.495, 16.658], [1.404, 0.784, 20.064], [8.403, 4.257, 23.746], [0.103, 6.03, 19.633], [5.544, 2.508, 21.74], [3.155, 7.758, 23.748], [1.418, 2.451, 18.062], [1.502, 7.67, 20.123], [0.294, 2.506, 21.736], [9.549, 2.506, 23.323], [3.153, 4.258, 23.751], [3.992, 5.668, 18.514], [5.595, 4.256, 23.696], [9.552, 9.506, 23.327], [6.814, 0.774, 20.16], [9.548, 6.006, 23.324], [0.347, 0.758, 23.695], [0.746, 5.701, 15.744], [1.712, 4.257, 22.222], [2.825, 9.508, 21.936], [2.75, 0.867, 18.363], [5.548, 6.007, 21.739], [6.838, 0.765, 15.826], [6.848, 7.736, 20.178], [1.606, 4.436, 20.057], [8.406, 0.759, 23.751], [4.299, 9.507, 23.325], [6.962, 0.757, 22.225], [6.927, 7.803, 15.507], [0.234, 9.406, 19.587], [8.149, 7.791, 17.068], [1.819, 9.474, 18.225], [2.822, 2.508, 21.938], [2.826, 6.006, 21.936], [5.665, 2.378, 19.593], [5.595, 0.759, 23.698], [1.712, 0.756, 22.221], [2.844, 7.612, 18.291], [0.136, 4.336, 14.561], [8.074, 9.508, 21.942], [1.714, 7.757, 22.222], [3.627, 7.738, 16.55], [8.405, 7.754, 23.75], [0.346, 7.758, 23.694], [6.961, 4.257, 22.222], [6.72, 2.455, 17.951], [8.089, 0.572, 17.3], [10.34, 2.282, 19.309], [1.513, 2.166, 14.941], [3.277, 2.553, 12.434], [4.739, 9.622, 15.272], [9.34, 2.237, 17.516], [7.5, 8.156, 13.39], [5.034, 5.89, 15.602], [8.208, 4.25, 17.642], [5.884, 7.256, 11.682], [5.238, 2.201, 16.305], [9.692, 5.115, 12.124], [9.423, 6.218, 16.559], [7.965, 8.774, 10.063], [2.338, 4.45, 16.266], [1.526, 7.006, 14.471], [4.45, 0.465, 19.294], [10.412, 10.266, 12.042]]}, "structure_after_r2SCAN": {"cell_angstrom": [10.5, 10.5, 29.0], "elements": "Si O Si O O Si Si O Si O O O O Si O Si O O O O Si O Si O O Si Si Si O O O O Si O O Si O O O Si O O O Si O Si O O O O O O O Si Si O O O O O O O Si Si Si O Si O O Si O O O Hf O O O Hf Hf O Hf O O O O O O O O O O Hf O O O Hf O O O Hf O O O O O Hf O O O Hf O Hf O Hf Hf O Hf O O O O O Hf Hf O Hf Hf O O O Hf O Hf Hf O O Hf O O O Hf O Hf Hf Ba O Ba O Ca Ba Ca O Ca Ba O Ca O O O O", "tags": "0000110001101111111110100001111010101101010011010100110011100000000011001221112122121221222111111121221122212212212212111222111122122112212221111111111111111111", "positions_angstrom": [[4.75, 7.036, 8.596], [2.42, 5.132, 5.85], [0.911, 1.338, 6.115], [9.968, 1.146, 5.346], [8.604, 1.793, 11.827], [7.754, 6.039, 9.139], [4.015, 5.354, 6.228], [6.361, 6.863, 8.806], [9.177, 10.267, 5.779], [10.527, 8.67, 9.849], [5.195, 4.555, 11.88], [8.077, 5.046, 7.949], [7.277, 10.019, 11.687], [3.295, 10.129, 9.861], [7.43, 5.298, 10.581], [2.113, 7.791, 13.286], [10.308, 4.327, 9.868], [1.474, 8.06, 11.813], [4.473, 0.537, 9.119], [2.351, 9.027, 9.106], [1.258, 4.586, 9.342], [4.184, 5.686, 7.837], [4.418, 7.76, 11.408], [8.884, 2.545, 8.061], [4.571, 6.675, 5.44], [6.017, 2.934, 6.203], [1.333, 4.062, 6.444], [7.17, 1.07, 11.365], [2.184, 9.098, 14.132], [7.309, 5.484, 13.202], [4.176, 9.342, 11.057], [9.097, 10.41, 7.419], [2.267, 2.359, 11.148], [2.568, 8.235, 5.459], [2.412, 0.884, 10.465], [8.727, 3.839, 7.087], [3.675, 7.366, 12.799], [7.04, 1.105, 9.69], [7.56, 3.459, 5.998], [0.02, 8.646, 11.491], [10.188, 4.301, 6.45], [5.939, 1.961, 11.876], [1.618, 2.688, 5.609], [0.97, 7.788, 8.812], [1.413, 6.275, 9.128], [10.034, 1.139, 11.393], [4.386, 8.223, 7.536], [0.737, 2.168, 11.818], [6.209, 0.022, 7.455], [9.791, 0.745, 9.831], [0.701, 8.116, 7.277], [10.209, 9.089, 5.258], [2.296, 3.781, 10.382], [4.954, 3.072, 12.557], [6.171, 10.5, 5.825], [0.667, 1.459, 7.715], [9.347, 7.791, 12.109], [5.219, 3.113, 14.122], [4.029, 7.02, 10.027], [5.818, 1.536, 5.363], [7.659, 10.104, 5.249], [1.819, 3.884, 7.965], [4.148, 8.184, 5.913], [5.887, 1.155, 8.564], [1.2, 8.951, 5.973], [4.926, 4.071, 5.81], [9.696, 1.158, 8.305], [5.078, 9.391, 5.323], [8.854, 7.171, 9.11], [6.467, 5.623, 11.88], [1.77, 10.483, 5.985], [5.759, 2.565, 7.773], [4.352, 2.347, 18.017], [4.593, 2.005, 22.76], [0.592, 9.009, 21.172], [6.77, 3.77, 19.48], [3.644, 0.476, 16.011], [6.238, 9.014, 19.103], [7.258, 7.255, 21.657], [7.22, 5.619, 17.293], [4.595, 5.504, 22.759], [3.449, 0.256, 23.182], [9.829, -0.094, 18.609], [5.892, 7.254, 23.13], [1.616, 5.546, 17.499], [0.594, 5.507, 21.171], [5.843, 9.008, 21.173], [9.888, 3.755, 18.639], [0.64, 3.755, 23.126], [8.368, 2.005, 21.368], [8.371, 5.506, 21.366], [2.9, 3.741, 17.756], [7.448, 9.011, 17.552], [9.924, 7.293, 18.558], [4.911, 7.604, 18.486], [6.102, 5.643, 18.926], [9.353, 9.028, 15.792], [1.722, 0.3, 19.52], [8.699, 3.756, 23.179], [0.346, 5.491, 19.09], [5.84, 2.007, 21.173], [3.451, 7.256, 23.181], [1.773, 1.945, 17.552], [1.819, 7.149, 19.556], [0.589, 2.004, 21.169], [9.844, 2.004, 22.756], [3.448, 3.756, 23.184], [4.286, 5.193, 18.097], [5.89, 3.754, 23.129], [9.847, 9.004, 22.76], [7.2, 0.308, 19.608], [9.844, 5.504, 22.757], [0.642, 0.256, 23.129], [1.107, 5.266, 15.397], [2.007, 3.756, 21.656], [3.121, 9.006, 21.369], [3.131, 0.384, 17.898], [5.843, 5.505, 21.172], [7.147, 0.148, 15.113], [7.168, 7.224, 19.615], [1.85, 3.901, 19.512], [8.701, 0.257, 23.184], [4.595, 9.006, 22.758], [7.258, 0.256, 21.658], [7.081, 7.499, 15.208], [0.589, 8.917, 19.043], [8.448, 7.35, 16.606], [2.206, 8.99, 17.724], [3.118, 2.006, 21.371], [3.122, 5.504, 21.37], [6.087, 1.896, 18.995], [5.891, 0.257, 23.131], [2.007, 0.255, 21.654], [3.126, 7.076, 17.789], [0.118, 3.833, 14.627], [8.37, 9.006, 21.376], [2.009, 7.256, 21.655], [3.464, 6.978, 15.906], [8.7, 7.253, 23.183], [0.642, 7.257, 23.128], [7.257, 3.756, 21.655], [7.118, 1.881, 17.295], [8.406, 0.1, 16.65], [10.67, 1.782, 18.733], [1.387, 1.49, 14.832], [3.407, 2.531, 12.301], [4.661, 8.996, 14.863], [9.784, 1.655, 16.788], [8.047, 8.871, 13.66], [5.458, 5.475, 15.15], [8.806, 3.756, 16.628], [5.935, 7.217, 11.739], [5.548, 1.658, 15.699], [9.717, 5.054, 12.257], [9.794, 5.913, 16.112], [8.002, 9.062, 9.592], [2.667, 3.936, 15.793], [1.419, 6.424, 13.814], [4.857, -0.01, 18.747], [10.349, 10.205, 12.072]]}, "run_times": ["melt and quench of 2 cells with the learned potential PET-MAD, 64 runs (160 atoms): 1,966 to 6,242 s each on 4 vCPUs (AMD EPYC, Intel Xeon).", "r²SCAN relaxation, 128 runs (160 atoms): 118 to 1,112 s each on 16 vCPUs (AMD EPYC, Intel Xeon).", "HSE06 single point, 4 runs (160 atoms): 519 to 1,405 s each on 16 vCPUs (AMD EPYC, Intel Xeon)."]}